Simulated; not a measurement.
{"series": "WO*, on the clean faces of conductors", "what_changes": "the face", "about": "These values are gathered from the members' own records, and the series may have further members that aren't given here. A pair of members is compared in the methods that have both. The methods disagree on it if two put it in opposite orders, each by more than any stated margin, and it's otherwise too close to tell if one is within that margin. Signs are counted likewise. A percentage is null where the mean size is within the margin. Agreement between methods doesn't show that they're right.", "quantities": [{"quantity": "the energy of W(solid) + H2O(g) → WO* + H2(g), in eV", "methods_and_checks": ["Plane-wave PAW DFT. rev-vdW-DF2 made the structures and vibrations, from starts that learned potentials proposed, and r²SCAN+rVV10, optB88-vdW and RPBE are single points on those structures. optB88-vdW is close kin to rev-vdW-DF2, so their agreement shows little, and RPBE has no dispersion, so it binds large fragments too weakly. A star marks what is adsorbed. Each fragment is alone in its cell on a clean face, where a film that grows is crowded and rough. Energies are electronic, with no zero-point energy unless they say so. Against 9 binding energies of H, O and small molecules on Ru, Rh and Ir, derived from measurements, the mean absolute error was 0.33 eV (29% of the mean size) in rev-vdW-DF2, 0.49 (43%) in r²SCAN+rVV10, 0.33 (29%) in optB88-vdW and 0.29 (25%) in RPBE. In rev-vdW-DF2, all of them were too strong. RPBE's error is mostly that of NH₃ and two alkanes, which it binds too weakly or not at all. In rev-vdW-DF2, 7 differences between them of over 0.2 eV (0.61 on average) were 25% off, and 100% had the right sign. So rev-vdW-DF2 missed our pass mark (0.2 eV and 25%, with differences under 50% off and 85% right in sign). Trends between faces are barely tested. No measured case had a halogen, a precursor or a large ligand, or was on Mo or a compound. In all 26 whole reactions that were checked against tabulated enthalpies (of metal halides, carbonyls and RuO₄), all four methods put the way from the gaseous precursor to the film too far uphill, by a mean 1.6 to 1.9 eV a molecule (47% to 57% of the mean size). Their spread doesn't show this error, and how it's shared among the steps is unknown."], "members": [{"member": "W(110)", "rev-vdW-DF2": -0.03, "r²SCAN+rVV10": 0.04, "optB88-vdW": -0.19, "RPBE": 0.19}, {"member": "tetragonal WSi₂(112)", "rev-vdW-DF2": -0.41, "r²SCAN+rVV10": -0.37, "optB88-vdW": -0.51, "RPBE": -0.45}], "agreement": {"margin": 0.05, "all methods but RPBE": {"on_each_member's_sign": {"agree": 1, "disagree": 0, "too_close_to_tell": 1}, "on_each_pair's_order": {"agree": 1, "disagree": 0}}, "all methods": {"on_each_member's_sign": {"agree": 1, "disagree": 1}, "on_each_pair's_order": {"agree": 1, "disagree": 0}}, "r²SCAN+rVV10 against rev-vdW-DF2": {"on_each_member's_sign": {"agree": 1, "disagree": 0, "too_close_to_tell": 1}, "on_each_pair's_order": {"agree": 1, "disagree": 0}, "mean_difference": 0.055, "mean_absolute_difference_as_percent_of_the_mean_size": 25.0, "mean_absolute_difference_in_changes_between_members_as_percent_of_their_mean_size": 7.9}, "optB88-vdW against rev-vdW-DF2": {"on_each_member's_sign": {"agree": 1, "disagree": 0, "too_close_to_tell": 1}, "on_each_pair's_order": {"agree": 1, "disagree": 0}, "mean_difference": -0.13, "mean_absolute_difference_as_percent_of_the_mean_size": 59.1, "mean_absolute_difference_in_changes_between_members_as_percent_of_their_mean_size": 15.8}, "RPBE against rev-vdW-DF2": {"on_each_member's_sign": {"agree": 1, "disagree": 0, "too_close_to_tell": 1}, "on_each_pair's_order": {"agree": 1, "disagree": 0}, "mean_difference": 0.09, "mean_absolute_difference_as_percent_of_the_mean_size": 59.1, "mean_absolute_difference_in_changes_between_members_as_percent_of_their_mean_size": 68.4}}}]}